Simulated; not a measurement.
{"formula": "TiNi14Ga", "space_group": "P4/mmm", "property": "magnetic ground state among collinear orders", "method": {"name": "r²SCAN", "program": "dft", "known_error": "On metals of V to Ni other than oxides and halides in our tests, it told rightly whether a magnet has a net moment or is an antiferromagnet in 82 of 96, made strong magnets' net moments 14% too large on average, and gave moments to 13 of 22 that have no magnetic order. Its competing phases and elements may have used any of our builds. Put on one zero, their energies agreed within 0.13 meV per atom in nine of ten, but about one magnetic run in fifty ended in another state."}, "notes": ["The moments are spins alone, and a site's is that within a sphere whose radius is about 0.4 of its atom's shortest bond.", "A label such as Ni1 counts that element's sites, in the structure's order.", "Moments that are too large can reverse the polarisation's sign, as they do in iron.", "In our tests r²SCAN made most magnetic metals' net moments too large, a few by over half. A weak moment can be several times too large, and even a large one may not be real."], "caution": "Some of these results are doubtful; see the notes after them.", "values": {"magnetic_order": "ferromagnetic", "kind_of_order_is_decided_in_this_method": true, "net_moment_μB_per_formula_unit": 7.23, "magnetisation_T": 0.48, "site_moments_μB": {"Ti": -0.23, "Ni1": 0.96, "Ni2": 0.82, "Ni3": 0.75, "Ni4": 0.28, "Ni5": 0.55}, "spin_polarisation_at_fermi_level_percent": -74, "list_of_orders": [{"order": "parallel spins", "energy_meV_per_magnetic_atom": 0}, {"order": "spins opposed in all of the Ni5–Ni5 pairs at 3.62 Å", "energy_meV_per_magnetic_atom": 5.7}, {"order": "no moments", "energy_meV_per_magnetic_atom": 60}]}, "structure": {"cell": {"a": 4.973, "c": 7.052}, "sites": [["Ti", "1a", 0, 0, 0], ["Ni", "1b", 0, 0, 0.5], ["Ni", "1d", 0.5, 0.5, 0.5], ["Ni", "2e", 0, 0.5, 0.5], ["Ni", "2f", 0, 0.5, 0], ["Ni", "8r", 0.2503, 0.2503, 0.2565], ["Ga", "1c", 0.5, 0.5, 0]], "relaxed_in": "r²SCAN", "starting_structure": "a calculated one from the Alexandria database"}, "ground_state": {"method": "r²SCAN", "program": "dft", "energy_above_hull_meV_per_atom": 45}, "notes_on_the_results": {"notes": ["By their coarse meshes of k-points, the list's energies can be several meV off.", "The polarisation is averaged over about 0.1 eV, and is negative since it favours the minority spin.", "This is the lowest state found from 11 collinear starts. The list's distances and energies, per magnetic atom, are from rougher runs with fewer k-points, on the structure relaxed from parallel spins. With the two compared states relaxed and with the full k-points, the best other state lies 5.1 meV per magnetic atom higher. The atoms that count as magnetic here are 6/7 of the Ni."]}}